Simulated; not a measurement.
{"formula": "K4SbBr", "space_group": "C2/c", "property": "orbital make-up of the electronic states", "method": {"name": "r²SCAN+rVV10, with Löwdin's projections of the states", "program": "our DFT code", "known_error": "In our tests on 61 crystals, our DFT code and VASP agreed within 0.05 eV on a centre and 1 point on a share nine times in ten, but another choice of orbitals often changes a share by 10 to 60% of itself, and typically moves a centre by 0.1 eV, or by 0.3 for an early metal's d and 0.7 for a metal's p."}, "notes": ["Our DFT code projects the states on free atoms' orbitals, made orthogonal by Löwdin's method, and our own script averages over energy, so counts and shares are approximate.", "A shell's centre is the mean energy of the middle 80% of its filled states, over all its element's atoms, and its marks are the means around their 10% and 90% points. Its count includes its share of the bonds, so a formally empty shell has one too.", "Energies are from the valence-band top, and states are counted down to −17 eV. A shell may have gaps between its marks, so its centre is a mean and needn't be a level. Weight in a distant band can pull a mark far out, and the centre too.", "The shares of the highest filled and the lowest empty state are means over any states that are degenerate with them. Those within 0.3 eV can differ, since a flatter band nearby can outweigh that state.", "These states are calculated without spin–orbit coupling, which would split Br 4p and Sb 5p."], "caution": "Some of these results are doubtful; see the notes after them.", "values": {"filled_shells": {"K 3p": {"electrons_per_atom": 6.0, "centre_eV": -14.89, "lower_mark_eV": -15.0, "upper_mark_eV": -14.8}, "Sb 5s": {"electrons_per_atom": 1.8, "centre_eV": -7.3, "lower_mark_eV": -7.4, "upper_mark_eV": -7.2}, "Sb 5p": {"electrons_per_atom": 4.7, "centre_eV": -0.37, "lower_mark_eV": -0.7, "upper_mark_eV": -0.1}, "Br 4p": {"electrons_per_atom": 5.8, "centre_eV": -4.23, "lower_mark_eV": -4.4, "upper_mark_eV": -4.1}}, "shares_within_0.3_eV_of_the_valence_band_top_percent": {"Sb 5p": 89, "the rest": 11}, "shares_within_0.3_eV_of_the_conduction_band_bottom_percent": {"Sb 5p": 13, "Sb 5s": 11, "Br 4p": 1, "the rest": 75}, "shares_of_the_highest_filled_state_percent": {"Sb 5p": 94, "the rest": 5}, "shares_of_the_lowest_empty_state_percent": {"Sb 5s": 14, "Sb 5p": 2, "the rest": 85}}, "structure": {"cell": {"a": 10.709, "b": 16.76, "c": 7.881, "beta": 128.2}, "sites": [["K", "8f", 0.1491, 0.2104, 0.1186], ["K", "8f", 0.2207, 0.475, 0.2399], ["Sb", "4e", 0, 0.6317, 0.25], ["Br", "4e", 0, 0.076, 0.25]], "relaxed_in": "r²SCAN+rVV10", "starting_structure": "a calculated one from the Alexandria database"}, "ground_state": {"method": "r²SCAN+rVV10", "program": "our DFT code", "energy_above_hull_meV_per_atom": 68, "magnetic_order": "none"}, "notes_on_the_results": {"notes": ["The highest energy at which K 3p holds most of the states is −14.69 eV, and the next band begins 7.30 eV above that.", "The rest of the states lies in shells that aren't named, such as most elements' outer s, or in no orbital, as between the atoms. At the conduction-band bottom it is so large that the named shells are a poor description. Most metals' empty p shells aren't projected on, so their neighbours' counts and shares take in part of that weight.", "The remaining notes are on the crystal's structure and ground state.", "In r²SCAN+rVV10, a gap as narrow as this crystal's is often half the real one, or less."]}, "run_times": {"this_property": ["Our DFT code, r²SCAN+rVV10 single point with density of states (12 atoms, 4×4×4 k-mesh, 8×8×8 k-mesh for the density of states): 66 s on 16 vCPUs (Intel Xeon)."]}}